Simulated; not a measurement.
{"material": "amorphous SiO₂/largely crystalline HfO₂ with an oxide layer of 50% Ge and 50% Sr, at 3.6×10¹⁴ cations/cm²", "family": "thinner and thicker dipole layers between amorphous silica and largely crystalline hafnia", "design": {"dopant": "Sr", "codopant": "Ge", "share": 50, "cations": 4}, "added_cations_1e14_per_cm2": {"Ge": 1.81, "Sr": 1.81}, "method": "Learned potentials made this structure. NEP89 quenched the two films, and PET-MAD relaxed them, and then, with every mass set to 25 u, melted the middle of the stack at 5000 K, held it at 3200 K for 4.5 ps, cooled it to 1400 K in 9 ps and then to 100 K, and relaxed it. r²SCAN at 500 eV (PAW, Γ point, dipole correction) then relaxed it for up to 12 steps, towards 0.12 eV/Å. Atoms tagged 0 stayed where the potentials put them, and those tagged 2 moved as one body. The undoped stacks' and crystalline oxides' values were calculated beforehand in the DFT code, with the same PAW files. A threshold shift is the vacuum step of a blank, which is the same stack with a layer of HfO₂, less this stack's. The blank's layer has as many cations as this one. What HSE06 adds to the blank is taken from a blank with eight. No cell was tested for whether bonds still join the silica to the hafnia.", "check_against_measurements": "At this dose the method failed its check. With La, Al and Y, mean shifts from the blank were 0.165 V off, where predicting no shift gives 0.166, though the three came out in the measured order. From the stack with no layer, which wasn't the check's zero, they were 0.05 V off. The measured values were interpolated or scaled from other doses, and the other elements and quantities are unchecked at this one. No measured shift was compared for Ge. Measured with Sr alone, in other stacks: the most negative of five caps of unknown dose (Kirsch et al., Applied Physics Letters, 2008), whose shifts were 0.25 to 0.6 V in size (Sivasubramani et al., VLSI Symposium 2007).", "limits": "There is no silicon channel, gate metal or fixed charge, and the layer was put at the interface by hand. The potentials have no explicit long-range electrostatics. PET-MAD's energies favour large dipoles more than r²SCAN's do, so it probably exaggerates differences between layers. The slab's free faces can set its gap. The melt's height is fixed by an assumed volume for each oxide, which the added thickness mostly repeats.", "note": "This is one small glass. Its step scatters from glass to glass by 0.6 to 1.2 V, depending on the layer, so only the mean of many is a prediction. A state's shares are as the DFT code divides it among the atoms, and another division would give other shares.", "zero_of_the_shifts": "The blank only adds HfO₂ to HfO₂, which should shift nothing, yet its vacuum step lies 0.21 ± 0.05 V from that of the stack with no layer, for an unknown cause. So the zero of these shifts is unsure by about that much, and those from the blank were mostly more negative than the measured ones.", "threshold_shift_of_all_cells_V": {"mean": -0.44, "standard_error": 0.072, "cells": 128, "mean_from_the_stack_with_no_layer": -0.226}, "r2SCAN": {"vacuum_step_hafnia_less_silica_eV": -0.744, "slab_gap_eV": 4.186, "highest_filled_state_shares": {"O": 0.94, "Si": 0.0, "Hf": 0.05, "Sr": 0.0, "Ge": 0.0}, "lowest_empty_state_shares": {"O": 0.64, "Si": 0.07, "Hf": 0.13, "Sr": 0.03, "Ge": 0.14}, "threshold_shift_V": -1.099, "largest_force_left_eV_per_angstrom": 0.042, "dopants": {"Ge": {"effective_coordination_number": 4.12, "oxygen_bond_angstrom": 1.779, "share_of_its_oxygens_on_Si": 0.5, "share_of_its_oxygens_on_Hf": 0.38}, "Sr": {"effective_coordination_number": 4.57, "oxygen_bond_angstrom": 2.539, "share_of_its_oxygens_on_Si": 0.44, "share_of_its_oxygens_on_Hf": 0.67}}, "Si_O_Si_bridges": 43, "oxygens_on_one_Si": 10, "O_O_bonds": 0}, "structure_from_the_learned_potentials": {"cell_angstrom": [10.5, 10.5, 28.0], "elements": "O Si O Si O O O Si Si Si Si O O O O O O O Si O O O O O O O O Si Si O O O Si Si Si Si O O O O O Si O Si Si O O Si O O O Si Si Si O O Si O O O O O O O O O O Si Si O O Si O O O Hf Hf O O O O Hf Hf O O Hf O O O Hf Hf O Hf O O O O O O Hf Hf Hf O Hf Hf O O O O O O O O O Hf Hf Hf O O O O Hf Hf O O O Hf O O Hf O Hf Hf O Hf O O O O Hf O O O O Sr Ge O O Sr O O Ge O O", "tags": "0001110010001000011100110010001011000011000011100001111111001111101111101221112211222212211111211122221112111111111222212222221111212121221222221111111111", "positions_angstrom": [[5.39, 8.342, 5.968], [2.246, 3.444, 6.051], [2.34, 6.485, 8.036], [3.561, 8.949, 11.076], [9.07, 5.179, 10.777], [7.391, 9.292, 13.481], [1.194, 2.421, 5.334], [0.856, 8.887, 6.55], [7.795, 4.365, 10.236], [4.861, 2.137, 6.666], [2.404, 6.354, 6.406], [0.125, 1.775, 7.659], [9.432, 9.942, 10.647], [1.341, 10.381, 6.112], [5.27, 7.155, 8.283], [6.27, 3.005, 6.678], [5.158, 4.375, 8.526], [3.299, 3.806, 10.209], [2.03, 1.074, 11.184], [7.804, 6.727, 12.604], [3.773, 2.955, 5.759], [7.704, 4.504, 8.562], [9.212, 0.64, 13.16], [3.202, 4.765, 12.852], [3.962, 6.274, 6.038], [1.108, 8.76, 8.147], [2.465, 8.054, 10.257], [6.443, 4.4, 7.531], [5.823, 9.786, 6.581], [7.312, 9.922, 5.992], [7.077, 0.376, 10.171], [1.628, 7.661, 5.812], [5.83, 6.074, 15.275], [6.778, 1.707, 11.011], [0.986, 2.712, 8.639], [5.941, 8.342, 9.139], [6.418, 5.698, 6.539], [5.719, 9.681, 8.21], [3.272, 0.066, 10.938], [3.356, 8.574, 12.649], [4.353, 1.982, 8.217], [0.433, 1.247, 6.156], [5.031, 0.62, 6.108], [8.786, 10.09, 6.545], [9.99, 10.068, 12.155], [5.02, 8.615, 10.455], [5.09, 6.68, 12.451], [1.553, 7.498, 9.049], [9.752, 8.802, 6.282], [9.444, 0.815, 5.693], [1.853, 4.984, 5.716], [2.546, 3.958, 11.648], [0.085, 5.164, 10.282], [6.442, 5.848, 12.542], [9.956, 8.605, 12.815], [2.288, 2.399, 12.141], [7.644, 0.411, 13.653], [5.394, 2.398, 10.543], [0.121, 3.906, 9.286], [8.699, 10.322, 8.161], [7.516, 8.364, 9.532], [6.584, 4.937, 11.183], [9.383, 7.227, 14.998], [0.345, 6.632, 9.665], [1.521, 1.69, 9.786], [2.088, 3.343, 7.65], [1.178, 4.817, 11.411], [8.202, 9.868, 9.613], [4.53, 3.133, 9.377], [7.939, 2.792, 10.648], [0.952, 0.238, 12.054], [5.295, 6.881, 6.681], [6.015, 9.447, 16.962], [7.826, 0.538, 22.662], [7.498, 9.288, 20.849], [4.711, 5.589, 18.565], [7.413, 0.659, 17.231], [4.332, 6.692, 15.102], [10.266, 0.543, 22.611], [4.969, 9.295, 20.652], [1.769, 7.032, 14.857], [3.324, 6.677, 13.428], [1.135, 4.038, 21.137], [2.575, 4.037, 22.664], [5.016, 7.543, 22.611], [8.971, 5.789, 22.237], [8.329, 5.76, 17.157], [7.826, 4.038, 22.666], [2.248, 2.288, 20.85], [10.16, 2.347, 18.482], [7.509, 7.712, 17.294], [3.344, 9.145, 16.872], [7.449, 3.945, 17.431], [6.11, 0.493, 18.996], [2.576, 0.538, 22.664], [2.715, 0.803, 15.259], [0.566, 6.064, 16.867], [0.79, 9.284, 16.975], [7.498, 2.29, 20.85], [3.72, 5.788, 22.239], [3.721, 9.287, 22.237], [6.385, 4.04, 21.139], [0.968, 7.559, 18.966], [9.945, 5.713, 18.582], [9.963, 9.403, 18.555], [2.248, 9.288, 20.849], [6.307, 5.098, 14.041], [8.865, 0.644, 18.717], [8.947, 7.596, 18.772], [6.17, 4.079, 19.048], [0.83, 2.019, 16.873], [8.814, 3.989, 18.88], [3.625, 0.678, 18.351], [0.771, 4.088, 19.03], [4.752, 2.312, 18.601], [1.134, 0.539, 21.138], [8.972, 2.289, 22.239], [10.266, 4.044, 22.608], [10.22, 2.296, 20.653], [8.631, 2.401, 16.921], [7.826, 7.538, 22.663], [1.135, 7.539, 21.136], [8.971, 9.288, 22.238], [2.575, 7.537, 22.662], [10.219, 9.298, 20.652], [10.219, 5.797, 20.652], [4.737, 9.278, 18.438], [3.58, 7.2, 18.339], [6.048, 2.33, 17.108], [1.953, 7.622, 17.186], [2.248, 5.787, 20.849], [2.059, 0.434, 17.05], [6.385, 7.539, 21.138], [0.892, 0.515, 19.016], [6.384, 0.538, 21.137], [8.552, 9.387, 16.978], [7.498, 5.788, 20.851], [10.266, 7.544, 22.608], [6.114, 7.542, 18.843], [3.72, 2.288, 22.24], [4.97, 2.294, 20.655], [5.016, 4.043, 22.61], [5.016, 0.54, 22.61], [4.969, 5.797, 20.654], [0.849, 2.299, 14.47], [0.249, 6.086, 15.09], [3.659, 3.97, 18.358], [5.775, 5.311, 16.735], [4.623, 9.816, 14.851], [0.171, 4.56, 14.396], [6.811, 7.344, 15.377], [8.516, 7.91, 13.636], [7.211, 0.773, 15.127], [6.723, 1.262, 12.581]]}, "structure_after_r2SCAN": {"cell_angstrom": [10.5, 10.5, 28.0], "elements": "O Si O Si O O O Si Si Si Si O O O O O O O Si O O O O O O O O Si Si O O O Si Si Si Si O O O O O Si O Si Si O O Si O O O Si Si Si O O Si O O O O O O O O O O Si Si O O Si O O O Hf Hf O O O O Hf Hf O O Hf O O O Hf Hf O Hf O O O O O O Hf Hf Hf O Hf Hf O O O O O O O O O Hf Hf Hf O O O O Hf Hf O O O Hf O O Hf O Hf Hf O Hf O O O O Hf O O O O Sr Ge O O Sr O O Ge O O", "tags": "0001110010001000011100110010001011000011000011100001111111001111101111101221112211222212211111211122221112111111111222212222221111212121221222221111111111", "positions_angstrom": [[5.39, 8.342, 5.968], [2.246, 3.444, 6.051], [2.34, 6.485, 8.036], [3.579, 8.978, 11.045], [9.108, 5.135, 10.792], [7.426, 9.311, 13.373], [1.194, 2.421, 5.334], [0.856, 8.887, 6.55], [7.845, 4.336, 10.208], [4.861, 2.137, 6.666], [2.404, 6.354, 6.406], [0.125, 1.775, 7.659], [9.485, 9.884, 10.598], [1.341, 10.381, 6.112], [5.27, 7.155, 8.283], [6.27, 3.005, 6.678], [5.158, 4.375, 8.526], [3.305, 3.788, 10.177], [2.056, 1.077, 11.161], [7.916, 6.746, 12.492], [3.773, 2.955, 5.759], [7.704, 4.504, 8.562], [9.254, 0.672, 13.026], [3.323, 4.778, 12.781], [3.962, 6.274, 6.038], [1.108, 8.76, 8.147], [2.482, 8.066, 10.241], [6.443, 4.4, 7.531], [5.823, 9.786, 6.581], [7.312, 9.922, 5.992], [7.108, 0.347, 10.172], [1.628, 7.661, 5.812], [6.031, 6.092, 15.108], [6.803, 1.697, 10.973], [0.986, 2.712, 8.639], [5.941, 8.342, 9.139], [6.418, 5.698, 6.539], [5.719, 9.681, 8.21], [3.308, 0.093, 10.886], [3.434, 8.606, 12.613], [4.353, 1.982, 8.217], [0.433, 1.247, 6.156], [5.031, 0.62, 6.108], [8.786, 10.09, 6.545], [10.034, 10.03, 12.111], [5.037, 8.64, 10.443], [5.219, 6.726, 12.355], [1.553, 7.498, 9.049], [9.752, 8.802, 6.282], [9.444, 0.815, 5.693], [1.853, 4.984, 5.716], [2.595, 3.963, 11.63], [0.116, 5.16, 10.291], [6.558, 5.87, 12.422], [9.964, 8.61, 12.827], [2.315, 2.403, 12.116], [7.711, 0.416, 13.544], [5.422, 2.396, 10.516], [0.121, 3.906, 9.286], [8.699, 10.322, 8.161], [7.521, 8.344, 9.505], [6.619, 4.936, 11.09], [9.558, 7.244, 14.951], [0.353, 6.632, 9.674], [1.525, 1.688, 9.772], [2.088, 3.343, 7.65], [1.236, 4.826, 11.393], [8.224, 9.836, 9.608], [4.544, 3.128, 9.369], [7.976, 2.763, 10.61], [1.0, 0.202, 12.008], [5.295, 6.881, 6.681], [6.281, 9.389, 16.77], [8.12, 0.529, 22.459], [7.792, 9.279, 20.646], [4.989, 5.613, 18.39], [7.664, 0.636, 17.089], [4.533, 6.712, 14.999], [10.561, 0.534, 22.408], [5.264, 9.286, 20.449], [1.936, 7.067, 14.718], [3.476, 6.693, 13.345], [1.43, 4.029, 20.934], [2.87, 4.028, 22.461], [5.311, 7.534, 22.408], [9.266, 5.78, 22.034], [8.617, 5.732, 16.964], [8.12, 4.029, 22.463], [2.543, 2.279, 20.646], [10.417, 2.329, 18.299], [7.806, 7.682, 17.117], [3.596, 9.164, 16.671], [7.723, 3.929, 17.235], [6.381, 0.482, 18.792], [2.87, 0.528, 22.46], [2.893, 0.828, 15.044], [0.846, 6.032, 16.706], [1.045, 9.281, 16.758], [7.792, 2.281, 20.647], [4.015, 5.779, 22.035], [4.016, 9.278, 22.034], [6.68, 4.031, 20.936], [1.255, 7.577, 18.762], [10.223, 5.676, 18.399], [10.248, 9.392, 18.357], [2.542, 9.279, 20.646], [6.438, 5.081, 13.892], [9.138, 0.629, 18.548], [9.221, 7.581, 18.569], [6.446, 4.084, 18.85], [1.086, 2.028, 16.705], [9.078, 3.96, 18.686], [3.916, 0.7, 18.102], [1.044, 4.075, 18.826], [5.01, 2.345, 18.405], [1.429, 0.53, 20.935], [9.266, 2.28, 22.036], [10.561, 4.035, 22.405], [10.515, 2.286, 20.45], [8.896, 2.372, 16.72], [8.121, 7.529, 22.46], [1.43, 7.53, 20.932], [9.266, 9.279, 22.035], [2.87, 7.528, 22.458], [10.514, 9.289, 20.449], [10.514, 5.788, 20.449], [5.002, 9.268, 18.232], [3.864, 7.219, 18.127], [6.308, 2.347, 16.929], [2.219, 7.631, 16.974], [2.542, 5.778, 20.646], [2.314, 0.433, 16.848], [6.68, 7.53, 20.934], [1.179, 0.494, 18.81], [6.679, 0.529, 20.934], [8.81, 9.383, 16.799], [7.793, 5.779, 20.648], [10.561, 7.534, 22.405], [6.405, 7.52, 18.654], [4.015, 2.278, 22.036], [5.265, 2.285, 20.452], [5.31, 4.034, 22.407], [5.311, 0.531, 22.406], [5.264, 5.788, 20.451], [0.905, 2.303, 14.369], [0.417, 6.108, 14.961], [3.942, 3.999, 18.138], [6.071, 5.372, 16.571], [4.822, 9.916, 14.651], [0.314, 4.599, 14.231], [7.079, 7.338, 15.113], [8.509, 7.882, 13.664], [7.338, 0.785, 15.025], [6.723, 1.27, 12.541]]}, "run_times": ["melt and quench of 2 cells with the learned potential PET-MAD, 64 runs (154 atoms): 1,842 to 5,367 s each on 4 vCPUs (AMD EPYC, Intel Xeon).", "r²SCAN relaxation, 128 runs (154 atoms): 109 to 813 s each on 16 vCPUs (AMD EPYC, Intel Xeon).", "HSE06 single point, 4 runs (154 atoms): 447 to 645 s each on 16 vCPUs (AMD EPYC)."]}